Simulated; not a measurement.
{"material": "amorphous SiO₂/largely crystalline HfO₂ with an oxide layer of 75% Yb and 25% Ti", "family": "dipole layers between amorphous silica and largely crystalline hafnia", "design": {"dopant": "Ti", "codopant": "Yb", "share": 75}, "added_cations_1e14_per_cm2": {"Ti": 1.81, "Yb": 5.44}, "method": "Learned potentials made this structure. NEP89 quenched the two films, and PET-MAD relaxed them, and then, with every mass set to 25 u, melted the middle of the stack at 5000 K, held it at 3200 K for 4.5 ps, cooled it to 1400 K in 9 ps and then to 100 K, and relaxed it. r²SCAN in VASP at 420 eV (PAW, Γ point, dipole correction) then relaxed it for up to 12 steps, towards 0.12 eV/Å. Atoms tagged 0 stayed where the potentials put them, and those tagged 2 moved as one body. A threshold shift is the vacuum step of a blank, which is the same stack with a layer of HfO₂, less this stack's. The learned potential is poor for open 4f shells, so it melted Lu in place of Yb, and only the DFT relaxation tells the two apart. There Yb is trivalent, with its 4f electrons held in the core, so their levels are left out of the gap. Our DFT code has no PAW file of Eu, Gd or Yb with 4f in the core, so VASP calculated these cells. The undoped ones are our DFT code's.", "check_against_measurements": "This method missed its check: for six elements, differences between mean shifts were 0.32 V off, where 0.25 was allowed and predicting no change gives 0.44. That supports a large change's direction, and not its size. The other quantities are unchecked. Measured with Ti alone, in other stacks: about +0.25 V for 1 nm of its oxide (Maeng et al., Applied Physics Letters 96, 082905, 2010). No measured shift was compared for Yb.", "limits": "There is no silicon channel, gate metal or fixed charge, and the layer was put at the interface by hand. The potentials have no explicit long-range electrostatics. PET-MAD's energies favour large dipoles more than r²SCAN's do, so it probably exaggerates differences between layers. The slab's free faces can set its gap. The melt's height is fixed by an assumed volume for each oxide, which the added thickness mostly repeats.", "note": "This is one small glass. Its step scatters from glass to glass by 0.6 to 1.2 V, depending on the layer, so only the mean of many is a prediction. A state's shares are of its weight inside VASP's PAW spheres, and another division would give other shares.", "zero_of_the_shifts": "The blank only adds HfO₂ to HfO₂, which should shift nothing, yet its vacuum step lies 0.26 ± 0.05 V from that of the stack with no layer, for an unknown cause. So the zero of these shifts is unsure by about that much, and those from the blank were mostly more negative than the measured ones. This layer's mean shift is negative from the blank and positive from the stack with no layer, so the calculation doesn't show which way it moves a threshold.", "threshold_shift_of_all_cells_V": {"mean": -0.137, "standard_error": 0.068, "cells": 126, "mean_from_the_stack_with_no_layer": 0.123}, "r2SCAN": {"vacuum_step_hafnia_less_silica_eV": -1.695, "slab_gap_eV": 3.22, "highest_filled_state_shares": {"O": 0.9, "Si": 0.01, "Hf": 0.02, "Yb": 0.07, "Ti": 0.0}, "lowest_empty_state_shares": {"O": 0.1, "Si": 0.0, "Hf": 0.06, "Yb": 0.0, "Ti": 0.83}, "threshold_shift_V": 0.035, "largest_force_left_eV_per_angstrom": 0.382, "dopants": {"Ti": {"effective_coordination_number": 4.11, "oxygen_bond_angstrom": 1.88, "share_of_its_oxygens_on_Si": 0.33, "share_of_its_oxygens_on_Hf": 0.78}, "Yb": {"effective_coordination_number": 5.08, "oxygen_bond_angstrom": 2.185, "share_of_its_oxygens_on_Si": 0.54, "share_of_its_oxygens_on_Hf": 0.65}}, "Si_O_Si_bridges": 39, "oxygens_on_one_Si": 18, "O_O_bonds": 0}, "structure_from_the_learned_potentials": {"cell_angstrom": [10.5, 10.5, 29.0], "elements": "O O O O O O Si O O O O Si O Si O O O O O O Si Si O O O Si O O Si Si O O Si O O O Si Si O O O Si O Si O Si O O O O O Si Si Si O O Si Si O Si O Si O Si O O O Si O O O Si O Hf Hf O O Hf O Hf Hf O O Hf O O Hf O O O O O Hf Hf Hf O O O O O O Hf O Hf O O O Hf O Hf O Hf Hf Hf O O Hf O O O O O O Hf O O O O O O O O Hf O O O Hf Hf O O Hf Hf O O O O O Yb O Ti O Yb O O O Yb O Yb Ti Yb O O Yb O O", "tags": "011100101001001010101011100101000010110010110100011001110010010011011101122211221122222221111111222122221222111221111121211112221121122121222111111111111111111111111", "positions_angstrom": [[5.513, 0.102, 5.588], [10.14, 0.16, 9.635], [10.335, 6.317, 12.231], [6.225, 7.065, 10.39], [1.048, 9.253, 6.352], [4.401, 6.578, 8.476], [4.368, 3.536, 9.757], [0.268, 1.223, 5.547], [3.49, 2.461, 13.235], [9.171, 1.807, 7.533], [7.974, 6.078, 5.419], [4.774, 10.107, 16.075], [6.774, 4.021, 6.397], [9.333, 6.546, 8.161], [6.003, 1.209, 12.678], [2.059, 8.61, 8.665], [2.055, 10.098, 10.656], [5.366, 3.629, 8.479], [9.343, 6.386, 9.752], [2.837, 3.448, 9.038], [5.119, 7.694, 9.425], [8.251, 4.642, 6.197], [7.428, 2.541, 11.038], [8.352, 7.933, 11.664], [4.783, 2.147, 10.522], [6.03, 10.327, 8.602], [4.247, 4.987, 6.434], [6.412, 0.206, 10.122], [10.263, 1.562, 8.685], [0.91, 9.527, 9.694], [8.074, 7.434, 7.606], [4.642, 2.486, 6.18], [9.298, 1.867, 5.913], [9.106, 3.44, 5.475], [2.606, 8.146, 12.526], [2.879, 0.58, 6.087], [10.156, 9.542, 16.32], [0.567, 4.898, 12.451], [4.71, 0.629, 8.061], [7.489, 8.835, 5.492], [4.382, 8.787, 15.201], [4.408, 0.924, 6.471], [1.742, 5.034, 13.61], [3.146, 9.186, 11.442], [7.22, 0.104, 7.548], [2.606, 1.337, 12.431], [5.75, 8.758, 8.365], [9.016, 5.047, 7.587], [2.831, 7.26, 6.531], [1.98, 2.109, 11.178], [4.648, 9.889, 17.686], [1.318, 0.357, 6.467], [1.547, 7.996, 7.258], [1.623, 3.286, 10.128], [9.994, 3.718, 12.832], [1.364, 4.591, 11.055], [7.268, 7.373, 6.172], [4.265, 6.544, 6.854], [6.095, 7.726, 13.049], [5.257, 3.793, 6.866], [1.049, 0.831, 8.004], [6.979, 7.059, 11.826], [5.643, 7.14, 6.212], [7.098, 10.354, 5.936], [3.622, 10.5, 12.405], [0.222, 8.357, 10.559], [0.276, 7.023, 7.54], [6.195, 1.528, 11.074], [7.323, 5.565, 12.195], [0.206, 2.906, 9.431], [8.124, 0.929, 5.275], [9.692, 7.257, 11.077], [3.373, 1.821, 18.458], [0.489, 1.844, 23.294], [0.49, 7.099, 23.293], [5.742, 2.997, 23.716], [0.143, 9.241, 17.919], [4.129, 0.3, 19.526], [9.243, 8.248, 23.717], [9.24, 9.684, 22.189], [0.291, 0.216, 19.507], [0.65, 1.551, 18.106], [2.234, 8.246, 23.719], [7.489, 7.1, 23.298], [7.489, 0.595, 21.708], [3.989, 0.594, 21.706], [2.24, 4.433, 22.196], [5.74, 8.248, 23.725], [9.24, 5.806, 23.666], [5.634, 1.898, 19.673], [6.505, 7.955, 16.436], [4.323, 4.966, 17.938], [8.201, 6.671, 16.661], [7.745, 1.55, 16.276], [7.588, 1.088, 19.76], [2.138, 7.164, 18.907], [7.493, 3.321, 21.901], [3.99, 5.846, 21.711], [0.493, 5.837, 21.713], [9.519, 0.464, 15.843], [0.491, 3.312, 21.904], [3.989, 7.097, 23.297], [5.737, 0.557, 23.663], [2.238, 9.682, 22.188], [1.387, 3.988, 17.558], [0.489, 8.561, 21.894], [2.242, 5.804, 23.667], [5.741, 4.437, 22.192], [8.108, 7.339, 18.61], [3.762, 6.257, 19.572], [9.023, 9.944, 20.09], [5.739, 9.685, 22.193], [9.243, 4.435, 22.195], [7.334, 5.739, 19.542], [10.108, 6.007, 17.338], [7.494, 0.308, 17.937], [5.528, 4.644, 16.131], [5.854, 9.89, 20.105], [2.238, 2.994, 23.724], [5.527, 7.144, 19.416], [3.99, 3.32, 21.907], [6.132, 0.281, 15.486], [9.026, 4.628, 19.849], [4.289, 3.421, 19.245], [2.252, 10.09, 19.985], [9.238, 0.554, 23.661], [3.99, 8.568, 21.908], [0.489, 0.587, 21.709], [2.774, 4.449, 20.045], [9.225, 8.272, 15.992], [7.488, 5.847, 21.713], [1.922, 6.768, 16.22], [5.198, 1.901, 14.311], [9.24, 2.996, 23.721], [5.738, 5.806, 23.666], [3.506, 3.743, 15.72], [7.49, 1.851, 23.29], [10.099, 3.453, 18.478], [7.489, 8.568, 21.907], [2.238, 0.552, 23.66], [3.988, 1.847, 23.292], [1.84, 4.791, 15.742], [5.71, 4.584, 20.131], [1.415, 0.738, 13.378], [3.652, 0.704, 15.504], [4.191, 8.56, 10.426], [9.383, 1.956, 19.761], [7.72, 3.675, 12.74], [6.995, 5.162, 17.615], [5.722, 7.346, 14.783], [5.684, 3.801, 13.918], [2.168, 2.0, 16.686], [8.1, 2.219, 14.397], [0.861, 3.018, 15.297], [7.012, 5.876, 15.17], [6.573, 8.784, 18.414], [8.749, 2.991, 17.204], [3.904, 4.66, 12.979], [0.905, 7.308, 17.564], [10.211, 1.902, 14.092], [1.078, 9.403, 15.612], [5.988, 2.709, 16.263], [2.525, 9.366, 14.21], [4.469, 6.03, 14.817], [4.324, 4.622, 10.953]]}, "structure_after_r2SCAN": {"cell_angstrom": [10.5, 10.5, 29.0], "elements": "O O O O O O Si O O O O Si O Si O O O O O O Si Si O O O Si O O Si Si O O Si O O O Si Si O O O Si O Si O Si O O O O O Si Si Si O O Si Si O Si O Si O Si O O O Si O O O Si O Hf Hf O O Hf O Hf Hf O O Hf O O Hf O O O O O Hf Hf Hf O O O O O O Hf O Hf O O O Hf O Hf O Hf Hf Hf O O Hf O O O O O O Hf O O O O O O O O Hf O O O Hf Hf O O Hf Hf O O O O O Yb O Ti O Yb O O O Yb O Yb Ti Yb O O Yb O O", "tags": "011100101001001010101011100101000010110010110100011001110010010011011101122211221122222221111111222122221222111221111121211112221121122121222111111111111111111111111", "positions_angstrom": [[5.513, 0.102, 5.588], [10.171, 0.18, 9.664], [10.392, 6.382, 12.248], [6.295, 7.053, 10.318], [1.048, 9.253, 6.352], [4.401, 6.578, 8.476], [4.364, 3.544, 9.742], [0.268, 1.223, 5.547], [3.652, 2.52, 13.139], [9.171, 1.807, 7.533], [7.974, 6.078, 5.419], [5.015, 10.196, 15.957], [6.774, 4.021, 6.397], [9.333, 6.546, 8.161], [6.15, 1.369, 12.621], [2.059, 8.61, 8.665], [2.15, 10.167, 10.605], [5.366, 3.629, 8.479], [9.402, 6.424, 9.753], [2.837, 3.448, 9.038], [5.136, 7.681, 9.414], [8.251, 4.642, 6.197], [7.428, 2.628, 10.832], [8.422, 8.01, 11.603], [4.762, 2.148, 10.503], [6.03, 10.327, 8.602], [4.247, 4.987, 6.434], [6.406, 0.212, 10.12], [10.263, 1.562, 8.685], [0.969, 9.562, 9.69], [8.074, 7.434, 7.606], [4.642, 2.486, 6.18], [9.298, 1.867, 5.913], [9.106, 3.44, 5.475], [2.615, 8.27, 12.568], [2.879, 0.58, 6.087], [10.496, 9.709, 16.361], [0.645, 4.961, 12.386], [4.71, 0.629, 8.061], [7.489, 8.835, 5.492], [4.59, 8.852, 15.141], [4.408, 0.924, 6.471], [1.851, 5.047, 13.51], [3.201, 9.228, 11.429], [7.22, 0.104, 7.548], [2.756, 1.395, 12.362], [5.75, 8.758, 8.365], [9.016, 5.047, 7.587], [2.831, 7.26, 6.531], [1.974, 2.197, 11.211], [4.898, 9.989, 17.559], [1.318, 0.357, 6.467], [1.547, 7.996, 7.258], [1.616, 3.33, 10.106], [10.082, 3.763, 12.742], [1.361, 4.688, 10.945], [7.268, 7.373, 6.172], [4.265, 6.544, 6.854], [6.175, 7.787, 12.92], [5.257, 3.793, 6.866], [1.049, 0.831, 8.004], [7.077, 7.088, 11.729], [5.643, 7.14, 6.212], [7.098, 10.354, 5.936], [3.768, 10.547, 12.332], [0.316, 8.401, 10.593], [0.276, 7.023, 7.54], [6.224, 1.587, 10.995], [7.476, 5.615, 12.121], [0.207, 2.907, 9.421], [8.124, 0.929, 5.275], [9.77, 7.302, 11.065], [3.514, 1.901, 18.24], [0.621, 2.0, 23.113], [0.621, 7.255, 23.111], [5.874, 3.154, 23.534], [0.331, 9.342, 17.949], [4.287, 0.428, 19.353], [9.375, 8.405, 23.536], [9.372, 9.84, 22.007], [0.421, 0.359, 19.405], [0.728, 1.642, 17.978], [2.366, 8.403, 23.537], [7.621, 7.257, 23.116], [7.621, 0.751, 21.526], [4.12, 0.751, 21.524], [2.371, 4.589, 22.014], [5.872, 8.404, 23.543], [9.372, 5.963, 23.484], [5.748, 2.037, 19.5], [6.936, 8.189, 16.246], [4.492, 5.068, 17.719], [8.42, 6.761, 16.528], [7.925, 1.637, 16.14], [7.726, 1.283, 19.61], [2.322, 7.192, 18.666], [7.625, 3.477, 21.719], [4.121, 6.002, 21.529], [0.624, 5.994, 21.531], [9.57, 0.398, 15.726], [0.623, 3.468, 21.722], [4.121, 7.253, 23.115], [5.868, 0.713, 23.481], [2.37, 9.838, 22.006], [1.596, 3.976, 17.411], [0.621, 8.718, 21.713], [2.374, 5.961, 23.485], [5.873, 4.594, 22.01], [8.326, 7.429, 18.458], [3.956, 6.35, 19.371], [9.122, 10.11, 19.931], [5.871, 9.842, 22.012], [9.375, 4.592, 22.013], [7.474, 5.854, 19.372], [10.202, 5.845, 17.288], [7.642, 0.465, 17.816], [5.728, 4.74, 15.968], [6.009, 10.038, 19.948], [2.369, 3.15, 23.542], [5.713, 7.266, 19.197], [4.122, 3.476, 21.725], [6.338, 0.392, 15.333], [9.145, 4.75, 19.713], [4.396, 3.526, 19.016], [2.407, 10.257, 19.84], [9.37, 0.71, 23.48], [4.122, 8.725, 21.726], [0.621, 0.744, 21.528], [2.932, 4.574, 19.856], [9.96, 8.191, 16.023], [7.62, 6.003, 21.532], [1.904, 6.783, 16.002], [5.324, 2.023, 14.266], [9.372, 3.152, 23.539], [5.869, 5.962, 23.484], [3.734, 3.802, 15.472], [7.622, 2.007, 23.109], [10.249, 3.6, 18.319], [7.62, 8.725, 21.725], [2.37, 0.708, 23.478], [4.12, 2.003, 23.11], [2.023, 4.749, 15.64], [5.808, 4.732, 19.936], [1.6, 0.763, 13.341], [3.88, 0.762, 15.358], [4.207, 8.493, 10.454], [9.508, 2.131, 19.639], [7.779, 3.676, 12.609], [7.186, 5.306, 17.438], [5.949, 7.461, 14.683], [5.856, 3.914, 13.832], [2.207, 1.809, 16.492], [8.281, 2.28, 14.282], [1.026, 3.016, 15.141], [7.222, 6.01, 15.038], [6.838, 8.927, 18.318], [8.91, 3.075, 17.073], [4.028, 4.734, 12.961], [0.934, 7.251, 17.418], [10.354, 1.93, 13.914], [1.476, 10.127, 15.833], [6.172, 2.808, 16.151], [2.686, 9.493, 14.234], [4.675, 6.15, 14.761], [4.362, 4.644, 10.925]]}, "run_times": ["melt and quench of 2 cells with the learned potential PET-MAD, 64 runs (165 atoms): 2,220 to 6,643 s each on 4 vCPUs (AMD EPYC, Intel Xeon).", "r²SCAN relaxation in VASP, 127 runs (165 atoms): 1,233 to 15,288 s each on 16 vCPUs (AMD EPYC, Intel Xeon).", "HSE06 single point in VASP, 4 runs (165 atoms): 1,239 to 1,842 s each on 16 vCPUs (AMD EPYC, Intel Xeon)."]}